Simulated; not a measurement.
{"formula": "InSI", "space_group": "P2_1/c", "property": "electric field gradients and quadrupole couplings", "method": {"name": "r²SCAN+rVV10", "program": "dft", "known_error": "In our tests on 74 crystals, 83 quadrupole couplings of various elements lay typically 10% from the measured ones, and within 25% four times in five, though small ones can be far off."}, "notes": ["The gradients are for atoms at rest. Vzz is the tensor's principal value of largest size. A coupling is the size of eQVzz/h, for the isotope's tabulated quadrupole moment Q (Stone, IAEA, INDC(NDS)-0833, 2021).", "Spin–orbit coupling is left out, which can move the gradients at and beside In and I. In our tests it moved some heavy elements' by next to nothing, and Bi's in Bi₂Se₃ by over half.", "The remaining notes are on the crystal's structure and ground state.", "The gap in r²SCAN+rVV10 is typically 20 to 30% too narrow, by our tests.", "With spin–orbit coupling a gap in r²SCAN+rVV10 is usually too narrow, so it needn't be nearer the real one than the gap without."], "values": {"sites": {"In": {"Vzz_1e21_V_per_m2": -8.97, "asymmetry": 0.76, "isotope": "115In", "quadrupole_coupling_size_MHz": 167, "highest_NQR_line_MHz": 26.5}, "S": {"Vzz_1e21_V_per_m2": -8.11, "asymmetry": 0.52, "isotope": "33S", "quadrupole_coupling_size_MHz": 13.6, "highest_NQR_line_MHz": 7.11}, "I": {"Vzz_1e21_V_per_m2": 44.5, "asymmetry": 0.47, "Vzz_axis": "towards a neighbouring In", "isotope": "127I", "quadrupole_coupling_size_MHz": 741, "highest_NQR_line_MHz": 214}}}, "structure": {"cell": {"a": 7.727, "b": 7.28, "c": 7.476, "beta": 114.25}, "sites": [["In", "4e", 0.0756, 0.1686, 0.3688], ["S", "4e", 0.1357, 0.6671, 0.9322], ["I", "4e", 0.3564, 0.1253, 0.146]], "relaxed_in": "r²SCAN+rVV10", "starting_structure": "a calculated one, made by putting other elements into a structure from the Materials Project or the Crystallography Open Database and relaxing it with the learned potential PET-OMat"}, "ground_state": {"method": "r²SCAN+rVV10", "program": "dft", "energy_above_hull_meV_per_atom": 25, "magnetic_order": "none"}, "notes_on_the_results": {"notes": ["By Löwdin's projections, I's p orbital along the axis of Vzz holds 1.53 electrons, and the two across it 1.84 each on average. These counts move charge from anions to cations, so they compare only between sites with like neighbours, and to about 0.03 electron. In our tests such counts followed large changes of a gradient, but not always those of about 10%."]}, "run_times": {"this_property": ["r²SCAN+rVV10 single point with electric field gradients (12 atoms, 5×5×5 k-mesh): 8 s on 16 vCPUs (AMD EPYC).", "r²SCAN+rVV10 single point (12 atoms, 5×5×5 k-mesh): 17 s on 16 vCPUs (AMD EPYC).", "Together these used 6.7 vCPU-minutes."]}}